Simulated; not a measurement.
{"formula": "C24H20Br2N2O4", "space_group": "P-1", "property": "band gap", "method": {"name": "HSE06, without phonons or spin–orbit coupling, but for the values that name the coupling", "program": "dft", "known_error": "In our tests on crystals of molecules or rare-gas atoms, HSE06's gap was 2 to 4.6 eV narrower than our G₀W₀'s and 3.8 narrower than one measured band gap, though 0.3 above one edge of absorption."}, "notes": ["HSE06's band edges were sought on its k-mesh, at points where the ground state's bands lie at or near their edges, and where its own levels pointed to a narrower gap. So a place that symmetry doesn't fix is usually taken from those bands, and is only rough.", "Coordinates of k are in the reciprocal axes of the conventional cell."], "structure": {"cell": {"a": 5.595, "b": 7.219, "c": 13.391, "alpha": 94.14, "beta": 99.08, "gamma": 101.85}, "sites": [["C", "2i", 0.0058, 0.0821, 0.3575], ["C", "2i", 0.0808, 0.7791, 0.3945], ["C", "2i", 0.1414, 0.3138, 0.6669], ["C", "2i", 0.1584, 0.9755, 0.4076], ["C", "2i", 0.1888, 0.3988, 0.1675], ["C", "2i", 0.2164, 0.007, 0.705], ["C", "2i", 0.2099, 0.203, 0.1247], ["C", "2i", 0.2784, 0.2557, 0.941], ["C", "2i", 0.2905, 0.2052, 0.7176], ["C", "2i", 0.3464, 0.2194, 0.0383], ["C", "2i", 0.4752, 0.6999, 0.2088], ["C", "2i", 0.493, 0.259, 0.8976], ["H", "2i", 0.0624, 0.2361, 0.3689], ["H", "2i", 0.0236, 0.1156, 0.098], ["H", "2i", 0.0659, 0.3872, 0.224], ["H", "2i", 0.0986, 0.2731, 0.9062], ["H", "2i", 0.1115, 0.4721, 0.1056], ["H", "2i", 0.2, 0.4672, 0.6756], ["H", "2i", 0.3305, 0.0454, 0.4568], ["H", "2i", 0.3027, 0.1337, 0.1844], ["H", "2i", 0.3311, 0.9222, 0.7454], ["H", "2i", 0.318, 0.7558, 0.2286], ["O", "2i", 0.4149, 0.7962, 0.9463], ["O", "2i", 0.4314, 0.5004, 0.2142], ["N", "2i", 0.3219, 0.7719, 0.0371], ["Br", "2i", 0.2871, 0.6318, 0.4635]], "relaxed_in": "r²SCAN+rVV10", "starting_structure": "a measured one from the Crystallography Open Database"}, "values": {"band_gap_eV": 4.97, "gap_type": "indirect", "valence_top_at": "near k = (−0.21, 0.28, 0.33)", "conduction_bottom_at": "zone-boundary point k = (0.5, 0, 0)", "least_direct_gap_eV": 5.08, "least_direct_gap_at": "zone-boundary point k = (0.5, 0, 0)", "band_gap_with_spin_orbit_eV": 4.97}, "ground_state": {"method": "r²SCAN+rVV10", "program": "dft", "energy_above_hull_meV_per_atom": 338, "band_gap_eV": 4.14, "magnetic_order": "none"}, "notes_on_the_results": {"notes": ["Spin–orbit coupling doesn't change the gap in r²SCAN on this structure, and so is taken not to change HSE06's."]}, "run_times": {"this_property": ["HSE06 single point with band energies (52 atoms, 12 k-points, bands at 10 k-points): 30 s on 16 vCPUs (AMD EPYC).", "r²SCAN single point, 2 runs (52 atoms): 10 s (24 k-points) and 17 s (84 k-points) on 16 vCPUs (AMD EPYC).", "r²SCAN single point with band energies, 3 runs (52 atoms, 24 k-points): from 10 s (bands at 15 k-points) to 19 s (bands at 111 k-points) on 16 vCPUs (AMD EPYC), summing to 47 s.", "r²SCAN+SOC single point with band energies (52 atoms, 24 k-points, with a search for the band edges over many further k-points): 21 s on 16 vCPUs (AMD EPYC).", "Together these used 33 vCPU-minutes.", "Of these, the runs added for a study of the band edges with spin–orbit coupling (methods run: r²SCAN, r²SCAN+SOC) used 25 vCPU-minutes.", "A calculation may also rest on runs that weren't added for it."]}}